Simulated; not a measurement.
{"formula": "NiCoCr4S8", "space_group": "F-43m", "property": "surface energy and band edges", "of": {"face": "(3 1 0)", "termination": "half a plane of Cr2S4, with 2 S at 0.66 Å beneath it as cut"}, "method": {"name": "r²SCAN on a slab, with HSE06 for the band edges that are marked so", "program": "dft", "known_error": "Magnets with a gap are untested, and on ten faces of other crystals ionisation energies were on average 0.8 eV too low in r²SCAN and 0.4 eV off in HSE06, and up to 1.7 and 1.1 too low."}, "notes": ["The slab was started in the crystal's magnetic order, and no other was tried at the face.", "The band edges given are the crystal's own.", "The surface stress is rough: in our test on one face of a metal, it went from 0.8 to 1.9 N/m with the mesh and the thickness.", "The moments are sizes, for each element's outermost atoms, however deep those lie. Each is within a sphere whose radius is about 0.4 of its atom's shortest bond, so a change in that bond at the face changes the value by that alone.", "The cut leaves half of one plane on each side, and a face that ends in a whole plane can have very different values.", "The cut breaks 10.5 Cr–S (2.38 to 2.41 Å), 2.6 Co–S (2.27 to 2.28 Å) and 1.3 Ni–S (2.26 Å) bonds per nm², for the two new faces together.", "The slab's atoms weren't shaken in DFT, so any distortion that orders the orbitals at the face may have been missed. In our tests with a U on six faces whose ions have a choice of orbitals, shaking lowered two surface energies, by 12 and 23%.", "The slab is bare and stoichiometric. A learned potential (PET-OMat) chose its cut and starting positions, from which r²SCAN relaxed it, with its middle held. A reconstruction may have been missed.", "The remaining notes are on the crystal's structure and ground state.", "r²SCAN's large moments can open a gap in a chalcogenide or pnictide of Fe, Co or Ni that is really a metal, as FeSe is, though a real gap may also be over twice as wide.", "r²SCAN can choose the wrong magnetic order, or give one to a crystal that really has none."], "caution": "Some of these results are doubtful; see the notes after them.", "values": {"surface_energy_J_per_m2": 0.97, "ionisation_energy_eV": 5.84, "electron_affinity_eV": 5.55, "ionisation_energy_hse06_eV": 6.56, "electron_affinity_hse06_eV": 5.15, "work_function_eV": 5.51, "gap_at_face_eV": 0.0, "tensile_surface_stress_averaged_over_directions_N_per_m": -0.3, "outer_atoms_move_out_from_slab_middle_A": {"S": 0.12, "Cr": -0.59}, "moment_within_spheres_of_topmost_atoms_μB": {"Cr": 2.05, "Ni": 1.03, "Co": 1.98}, "their_moment_within_spheres_in_the_crystal_μB": {"Cr": 2.67, "Ni": 1.33, "Co": 2.28}}, "structure": {"cell": {"a": 9.884}, "sites": [["Ni", "4a", 0, 0, 0], ["Co", "4c", 0.25, 0.25, 0.25], ["Cr", "16e", 0.6251, 0.6251, 0.6251], ["S", "16e", 0.3828, 0.3828, 0.3828], ["S", "16e", 0.8676, 0.8676, 0.8676]], "relaxed_in": "r²SCAN", "starting_structure": "a calculated one from the Materials Project", "slab": {"atoms": 168, "thickness_A": 19.0, "surface_cell": {"a": 9.76, "b": 15.63, "gamma": 90.0}}}, "ground_state": {"method": "r²SCAN", "program": "dft", "energy_above_hull_meV_per_atom": 2, "magnetic_order": "ferrimagnetic"}, "notes_on_the_results": {"notes": ["Relaxing forms new Co–S bonds of 2.33 Å in place of severed ones.", "It moves Co atoms by up to 2.1 Å, so the values are of a face that has rearranged, and may no longer end as it was cut.", "The slab has next to no gap. That may be because its faces have states of their own, but also because its d or f electrons have filled other orbitals than in the crystal, so all its values are doubtful.", "HSE06 was run on a mesh that is coarse for a slab with no gap, so its band edges are less sure.", "Another cut of this face gives 0.98 J/m².", "The remaining notes are on the crystal's structure and ground state.", "A distortion to a lower symmetry strains the crystal by up to 1.6% and shifts atoms by up to 0.08 Å, which is averaged out in the structure that is given."]}, "run_times": {"this_property": ["The learned potential PET-OMat, first guess at the structure, which DFT may not use (28 atoms): 11 s on 4 vCPUs (Intel Xeon).", "The learned potential PET-OMat, screening and relaxations of candidate slabs, 5 runs: from 8 s (at most 96 atoms) to 4.0 min (at most 96 atoms, 5 faces) on 16 vCPUs, summing to 13 min.", "r²SCAN single point, 28 runs (spin-polarised): from 48 s (28 atoms, 75 k-points) to 33 min (112 atoms, 24 k-points, cell with vacuum) on 16 vCPUs, summing to 3.8 h.", "r²SCAN single point, 2 runs (168 atoms, 24 k-points, spin-polarised, cell with vacuum): 24 to 25 min each on 32 vCPUs (Intel Xeon).", "r²SCAN relaxation in a fixed cell, 15 runs (spin-polarised, cell with vacuum): from 2.5 min (56 atoms, 16 k-points, 5 steps) to 23 min (112 atoms, 6 k-points, 15 steps) on 16 vCPUs (Intel Xeon), summing to 2.7 h.", "r²SCAN relaxation in a fixed cell, 3 runs (168 atoms, spin-polarised, cell with vacuum): from 11 min (6 k-points, 7 steps) to 27 min (12 k-points, 7 steps) on 32 vCPUs (Intel Xeon), summing to 59 min.", "HSE06 single point with band energies (14 atoms, 3×3×3 k-mesh, bands at 6 k-points, spin-polarised): 77 s on 16 vCPUs (Intel Xeon).", "r²SCAN single point with band energies, 2 runs (14 atoms, bands at 1 k-point, spin-polarised): 25 s (3×3×3 k-mesh) and 43 s (75 k-points) on 4 vCPUs (Intel Xeon).", "r²SCAN single point with band energies (84 atoms, 48 k-points, bands at 14 k-points, spin-polarised, cell with vacuum): 21 min on 16 vCPUs (Intel Xeon).", "r²SCAN single point with band energies (168 atoms, 24 k-points, bands at 12 k-points, spin-polarised, cell with vacuum): 32 min on 32 vCPUs (Intel Xeon).", "HSE06 single point, 4 runs (56 atoms, 9 k-points, spin-polarised, cell with vacuum): 11 to 30 min each on 16 vCPUs, summing to 74 min.", "HSE06 single point, 2 runs (112 atoms, 6 k-points, spin-polarised, cell with vacuum): 38 to 78 min each on 32 vCPUs (Intel Xeon).", "Together these used 270 vCPU-hours.", "These runs were for 6 cuts of its faces together."]}}